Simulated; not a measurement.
{"formula": "BaAg", "space_group": "Pnma", "property": "electron–phonon coupling and superconductivity", "method": {"name": "Harmonic phonons and their coupling to the electrons by linear response in r²SCAN, without spin–orbit coupling, and then the isotropic Eliashberg equations, with an assumed μ* of 0.13, the conventional value (arXiv:cond-mat/9604124), which we take at the phonons' root mean square energy", "program": "dft", "known_error": "In our tests on 39 superconductors it gave 0.3 to 5.5 times the measured transition temperature, and typically 1.3 times, on 20 its λ was typically 1.5 times the value inferred from experiment, and a few metals that hardly superconduct, or don't, got transitions of up to 12 K."}, "notes": ["The mesh of phonons stands for a supercell 13 Å wide. The electrons' smearing of 0.4 eV, with which the phonons were calculated, can hide a weak charge-density wave. For the sums over the Fermi surface, the phonons and their coupling were interpolated onto a much denser mesh.", "A transition temperature of zero means that none was found down to 0.1 K."], "caution": "Some of these results are doubtful; see the notes after them.", "structure": {"cell": {"a": 8.749, "b": 4.976, "c": 6.641}, "sites": [["Ba", "4c", 0.1813, 0.25, 0.1308], ["Ag", "4c", 0.033, 0.25, 0.6129]], "relaxed_in": "r²SCAN", "starting_structure": "a measured one from the Crystallography Open Database"}, "values": {"electron_phonon_coupling_lambda": 0.3, "lambda_by_the_element_that_moves": {"Ba": 0.16, "Ag": 0.14}, "three_lowest_branches_share_of_lambda_percent": 23, "most_strongly_coupled_share_of_the_zone_that_gives_half_of_lambda_percent": 44, "superconducting_temperature_K": 0.0, "superconducting_temperature_at_other_mu_star_K": {"0.10": 0, "0.16": 0}, "superconducting_temperature_anisotropic_K": 0.0, "sommerfeld_coefficient_with_phonon_enhancement_mJ_per_K2_per_mol_of_formula_units": 4.1, "states_of_both_spins_at_fermi_level_per_eV_per_atom": 0.67, "plasma_energy_eV": 2.6, "root_mean_square_fermi_speed_1e6_m_per_s": 0.37, "coupling_weighted_logarithmic_mean_phonon_energy_meV": 6.8, "coupling_weighted_root_mean_square_phonon_energy_meV": 7.7, "lambda_times_mean_square_phonon_energy_meV2": 17, "phonon_energy_below_which_half_of_lambda_lies_meV": 7.0, "highest_phonon_energy_meV": 12}, "ground_state": {"method": "r²SCAN", "program": "dft", "energy_above_hull_meV_per_atom": 0, "magnetic_order": "none"}, "notes_on_the_results": {"notes": ["With an eighth of the points on the mesh for the Fermi surface, λ comes out within 1%. The full mesh's density of states is within 3% of the converged one. The phonons' own mesh wasn't refined. At q = (0.5, 0, 0), q = (0.5, 0, 0.5), q = (0.5, 0.5, 0) and q = (0.5, 0.5, 0.5) in the reciprocal axes of the cell that is given, where a distortion would double the primitive cell, the phonons are merely interpolated, so an instability there could be missed."]}, "run_times": {"this_property": ["r²SCAN single point (8 atoms, 36 k-points): 12 s on 4 vCPUs (Intel Xeon).", "r²SCAN relaxation, 2 runs (8 atoms, 4 steps): 12 s (280 k-points) and 13 s (120 k-points) on 16 vCPUs (Intel Xeon).", "r²SCAN DFPT electron–phonon coupling with its ground state, Boltzmann resistivity and Eliashberg equations (8 atoms, 216 k-points, 8-point q-mesh, 1,728-point fine k- and q-mesh): 18 min on 60 vCPUs (Intel Xeon).", "Together these used 18 vCPU-hours."]}}